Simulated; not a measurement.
{"formula": "C9H14N2O2S2", "space_group": "P-1", "property": "orbital make-up of the electronic states", "method": {"name": "r²SCAN+rVV10, with Löwdin's projections of the states", "program": "our DFT code", "known_error": "In our tests on 61 crystals, our DFT code and VASP agreed within 0.05 eV on a centre and 1 point on a share nine times in ten, but another choice of orbitals often changes a share by 10 to 60% of itself, and typically moves a centre by 0.1 eV, or by 0.3 for an early metal's d and 0.7 for a metal's p."}, "notes": ["Our DFT code projects the states on free atoms' orbitals, made orthogonal by Löwdin's method, and our own script averages over energy, so counts and shares are approximate.", "A shell's centre is the mean energy of the middle 80% of its filled states, over all its element's atoms, and its marks are the means around their 10% and 90% points. Its count includes its share of the bonds, so a formally empty shell has one too.", "Energies are from the valence-band top, and states are counted down to −12 eV. A shell may have gaps between its marks, so its centre is a mean and needn't be a level. Weight in a distant band can pull a mark far out, and the centre too.", "The shares of the highest filled and the lowest empty state are means over any states that are degenerate with them. Those within 0.3 eV can differ, since a flatter band nearby can outweigh that state.", "The rest of the states lies in shells that aren't named, such as most elements' outer s, or in no orbital, as between the atoms.", "The remaining notes are on the crystal's structure and ground state.", "In a crystal of molecules, the gap in r²SCAN+rVV10 was typically 35 to 45% narrower than by G₀W₀ in our tests."], "caution": "Some of these results are doubtful; see the notes after them.", "structure": {"cell": {"a": 6.455, "b": 7.035, "c": 12.569, "alpha": 101.91, "beta": 92.58, "gamma": 92.24}, "sites": [["C", "2i", 0.026, 0.4786, 0.2], ["C", "2i", 0.2828, 0.814, 0.649], ["C", "2i", 0.289, 0.9766, 0.7498], ["C", "2i", 0.2982, 0.2915, 0.2416], ["C", "2i", 0.3612, 0.1181, 0.2913], ["C", "2i", 0.377, 0.7138, 0.4263], ["C", "2i", 0.4123, 0.8802, 0.1238], ["C", "2i", 0.4346, 0.243, 0.9404], ["C", "2i", 0.4478, 0.2338, 0.4889], ["H", "2i", 0.0619, 0.4456, 0.1145], ["H", "2i", 0.0981, 0.6193, 0.2397], ["H", "2i", 0.141, 0.5236, 0.7917], ["H", "2i", 0.1722, 0.8393, 0.5864], ["H", "2i", 0.2001, 0.9373, 0.8145], ["H", "2i", 0.2307, 0.1098, 0.73], ["H", "2i", 0.2453, 0.6718, 0.667], ["H", "2i", 0.2236, 0.0405, 0.3115], ["H", "2i", 0.2743, 0.8353, 0.4307], ["H", "2i", 0.2816, 0.5901, 0.4406], ["H", "2i", 0.3124, 0.1516, 0.9653], ["H", "2i", 0.3601, 0.3348, 0.891], ["H", "2i", 0.4385, 0.6774, 0.3461], ["H", "2i", 0.4887, 0.6669, 0.9871], ["O", "2i", 0.0999, 0.3281, 0.2529], ["O", "2i", 0.4221, 0.3835, 0.2004], ["N", "2i", 0.496, 0.8177, 0.6138], ["N", "2i", 0.4892, -0.006, 0.2169], ["S", "2i", 0.163, 0.8799, 0.0824], ["S", "2i", 0.2002, 0.24, 0.5225]], "relaxed_in": "r²SCAN+rVV10", "starting_structure": "a measured one from the Crystallography Open Database"}, "values": {"filled_shells": {"C 2p": {"electrons_per_atom": 2.6, "centre_eV": -5.92, "lower_mark_eV": -9.3, "upper_mark_eV": -3.4}, "H 1s": {"electrons_per_atom": 0.6, "centre_eV": -5.74, "lower_mark_eV": -9.5, "upper_mark_eV": -3.2}, "O 2p": {"electrons_per_atom": 4.3, "centre_eV": -4.75, "lower_mark_eV": -8.3, "upper_mark_eV": -2.0}, "N 2p": {"electrons_per_atom": 3.1, "centre_eV": -5.95, "lower_mark_eV": -10.3, "upper_mark_eV": -1.0}, "S 3p": {"electrons_per_atom": 4.4, "centre_eV": -1.43, "lower_mark_eV": -5.0, "upper_mark_eV": -0.1}}, "shares_within_0.3_eV_of_the_valence_band_top_percent": {"S 3p": 88, "C 2p": 5, "N 2p": 2, "H 1s": 1, "O 2p": 1, "the rest": 3}, "shares_within_0.3_eV_of_the_conduction_band_bottom_percent": {"C 2p": 47, "S 3p": 18, "N 2p": 15, "H 1s": 10, "O 2p": 2, "the rest": 8}, "shares_of_the_highest_filled_state_percent": {"S 3p": 89, "C 2p": 5, "N 2p": 1, "O 2p": 1, "H 1s": 1, "the rest": 3}, "shares_of_the_lowest_empty_state_percent": {"C 2p": 46, "N 2p": 18, "S 3p": 14, "H 1s": 10, "O 2p": 3, "the rest": 8}}, "ground_state": {"method": "r²SCAN+rVV10", "program": "our DFT code", "energy_above_hull_meV_per_atom": 191, "magnetic_order": "none"}, "notes_on_the_results": {"notes": ["What a shell has below the lowest energy that is counted, as in the 2s bands of N, O and F, is left out, so its count can be short. That limit may run through a band here, so the marks and centres of N 2p may depend on it."]}, "run_times": {"this_property": ["Our DFT code, r²SCAN+rVV10 single point with density of states (58 atoms, 48 k-points, 360-point k-mesh for the density of states): 2.7 min on 16 vCPUs (Intel Xeon)."]}}